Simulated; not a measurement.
{"formula": "Na2MnZr2Se6", "space_group": "C2/m", "property": "relaxed structure and formation energy", "method": {"name": "r²SCAN+rVV10", "program": "dft"}, "notes": ["A learned potential took the relaxation's first steps, and DFT finished it. No distortion of lower symmetry was looked for, except any that an order of spins or orbitals brings, so the crystal may be unstable against one.", "The hull is built from a list of measured and predicted phases of these elements, in the same method. Most of those were relaxed by a learned potential and then loosely by DFT, which in a few left the potential's cell as it was.", "In our tests the cohesive energies of 22 transition metals missed by 0.4 eV per atom on average, and a compound carries its elements' errors in proportion.", "A label such as Se1 counts that element's sites, in the structure's order.", "The formation energy is relative to bcc Na, antiferromagnetic δ-Mn (lower in r²SCAN+rVV10 than its usual form), ω-Zr (lower in r²SCAN+rVV10 than its usual form) and trigonal Se.", "Our list of phases has no other structure of this formula, so none was compared.", "Its gap is called direct or indirect in the zone of the magnetic cell, which is twice as large as the crystal's primitive cell and folds its bands.", "Without a U, the gap in r²SCAN+rVV10 of a compound with moments on an open d shell can be several times too narrow.", "r²SCAN+rVV10 can choose the wrong magnetic order, or give one to a crystal that really has none."], "structure": {"cell": {"a": 6.665, "b": 11.604, "c": 7.262, "beta": 107.76}, "sites": [["Na", "4g", 0, 0.1651, 0], ["Mn", "2c", 0, 0, 0.5], ["Zr", "4h", 0, 0.3331, 0.5], ["Se", "4i", 0.2636, 0, 0.2791], ["Se", "8j", 0.2424, 0.168, 0.7218]], "relaxed_in": "r²SCAN+rVV10", "before_relaxation": {"source": "a calculated one from the Alexandria database", "space_group": "C2/m", "cell": {"a": 6.69, "b": 11.691, "c": 7.471, "beta": 107.47}, "sites": [["Na", "4g", 0, 0.1661, 0], ["Mn", "2c", 0, 0, 0.5], ["Zr", "4h", 0, 0.3331, 0.5], ["Se", "4i", 0.2605, 0, 0.2854], ["Se", "8j", 0.2402, 0.1675, 0.717]]}}, "values": {"formation_energy_eV_per_atom": -1.43, "energy_above_hull_meV_per_atom": 10, "cohesive_energy_eV_per_atom": 4.51, "band_gap_eV": 1.0, "gap_is_direct": true, "least_direct_gap_eV": 1.0, "density_g_per_cm3": 4.7, "volume_Å3_per_atom": 24.31, "magnetic_order": "antiferromagnetic", "kind_of_order_is_decided_in_this_method": true, "net_moment_μB_per_formula_unit": 0.0, "dimensions_of_bonding": 3, "is_polar": false, "nearest_neighbours_Å": {"Zr–Se": 2.69, "Mn–Se": 2.72, "Na–Se": 2.94}, "neighbours": {"Na": "6 Se (2 at 2.94 and 4 at 2.95 Å) [NaSe₆ octahedron, angles 81 to 99°]", "Mn": "6 Se at 2.72 Å [MnSe₆ octahedron]", "Zr": "6 Se (2 at 2.69 and 4 at 2.70 Å) [ZrSe₆ octahedron]", "Se1": "2 Zr at 2.70 Å, 1 Mn at 2.72 Å and 2 Na at 2.95 Å", "Se2": "2 Zr at 2.69 and 2.70 Å, 1 Mn at 2.72 Å and 2 Na at 2.94 and 2.95 Å"}, "shortest_distances_of_other_pairs_Å": {"Na–Na": 3.83, "Zr–Zr": 3.85, "Mn–Zr": 3.85}, "lowest_mixture_of_other_formulas": [{"formula": "Na2ZrSe3", "space_group": "C2/m", "share_of_atoms": 0.545, "formation_energy_eV_per_atom": -1.544, "structure_is_from": "the Materials Project"}, {"formula": "ZrSe2", "space_group": "P-3m1", "share_of_atoms": 0.273, "formation_energy_eV_per_atom": -1.57, "structure_is_from": "the Materials Project"}, {"formula": "MnSe", "space_group": "P6_3/mmc", "share_of_atoms": 0.182, "formation_energy_eV_per_atom": -0.93, "structure_is_from": "the Materials Project"}], "energy_above_that_mixture_meV_per_atom": 10}, "notes_on_the_results": {"notes": ["Through its 6 Se, Na shares edges with 3 Na, 2 Mn and 4 Zr, and corners with 2 Mn and 4 Zr. Through its 6 Se, Mn shares edges with 4 Na and 6 Zr, and corners with 4 Na. Through its 6 Se, Zr shares edges with 4 Na, 3 Mn and 3 Zr, and corners with 4 Na.", "The relaxed crystal is itself among the listed phases, one from Alexandria."], "on_the_method": {"known_error": "On compounds with a large volume per atom in our tests, it missed measured formation enthalpies by 0.06 eV per atom and volumes by 1.7% on average. Its competing phases and elements may have used any of our builds. Put on one zero, their energies agreed within 0.13 meV per atom in nine of ten, but about one magnetic run in fifty ended in another state."}}, "run_times": {"relaxation_and_ground_state": ["The learned potential PET-OMat, first guess at the structure, which DFT may not use (11 atoms): 8 s on 4 vCPUs (AMD EPYC).", "r²SCAN+rVV10 single point (11 atoms, 40 k-points, spin-polarised): 22 s on 4 vCPUs (Intel Xeon).", "r²SCAN+rVV10 single point, 11 runs (spin-polarised): from 9 s (11 atoms, 96 k-points, light settings) to 51 s (22 atoms, 40 k-points, light settings) on 16 vCPUs, summing to 3.9 min.", "r²SCAN+rVV10 relaxation (11 atoms, 80 k-points, spin-polarised, 6 steps): 23 s on 16 vCPUs (Intel Xeon).", "r²SCAN+rVV10 single point with band energies, 3 runs (22 atoms, 90 k-points, spin-polarised): from 47 s (bands at 15 k-points) to 2.5 min (bands at 82 k-points) on 16 vCPUs (Intel Xeon), summing to 5.4 min.", "Together these used 2.6 vCPU-hours."]}}